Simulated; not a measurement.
{"formula": "Ga3Al2P3S3", "space_group": "Pmm2", "property": "point defect", "of": {"defect": "Si on Ga's site", "site": ["Ga", "1a", 0, 0, 0]}, "method": {"name": "r²SCAN supercell at one k-point, searched from several starting structures in PBEsol, corrected for its size, and set against HSE06's band edges", "program": "VASP 6.6.1, with our DFT code for the band edges and the permittivity, and pydefect 0.10.1 for the correction"}, "notes": ["The remaining notes are on the crystal's structure and ground state.", "The gap in r²SCAN is typically 20 to 30% too narrow, by our tests."], "caution": "Some of these results are doubtful; see the notes after them.", "values": {"host_band_gap_eV": 2.67, "stable_charges": [1, -1], "further_charges_may_be_stable": true, "transition_levels": [{"charges": "+1/-1", "above_valence_band_eV": 2.5, "below_conduction_band_eV": 0.17}], "formation_energy_with_fermi_level_at_valence_band_top_eV": {"+1": -1.04, "0": 1.5, "-1": 3.96}, "formation_energy_with_fermi_level_in_mid_gap_eV": 0.3, "growth_for_these_energies": {"favours_the_defect": "most", "chemical_potentials_from_elements_at_0_K_eV": {"Si": -0.25, "Ga": -0.94}, "in_equilibrium_with": ["the phases into which the crystal would decompose, in its place", "solid GaP from the Materials Project", "solid SiP from the Materials Project"]}, "capture_of_a_carrier": {"charge_before": -1, "captures": "hole", "zero_phonon_line_eV": 2.46, "relaxation_energy_eV": 1.18, "mean_phonon_energy_meV": 21, "huang_rhys_factor": 56.4, "classical_barrier_to_nonradiative_capture_eV": 0.35, "emission_peak_if_radiative_eV": 1.28, "emission_width_at_300_K_eV": 0.6}}, "structure": {"cell": {"a": 3.784, "b": 11.364, "c": 5.423}, "sites": [["Ga", "1a", 0, 0, 0], ["Ga", "2h", 0.5, 0.1678, 0.492], ["Al", "2g", 0, 0.344, 0.9824], ["P", "1c", 0.5, 0, 0.7445], ["P", "2g", 0, 0.1737, 0.2393], ["S", "1b", 0, 0.5, 0.2175], ["S", "2h", 0.5, 0.3362, 0.7348]], "relaxed_in": "r²SCAN", "starting_structure": "a calculated one, made by putting other elements into a structure from the Materials Project or the Crystallography Open Database and relaxing it with the learned potential PET-OMat"}, "ground_state": {"method": "r²SCAN", "program": "our DFT code", "energy_above_hull_meV_per_atom": 37, "magnetic_order": "none"}, "notes_on_the_results": {"notes": ["Charges from +1 to −1 were calculated, in a supercell of 66 atoms whose images lie 10.8 Å apart. There, at one mean-value k-point, away from Γ, VASP relaxed 13 defect structures with PBEsol, and then, with r²SCAN, the best at each charge that the defect held. A relaxation stops, often at its first step in the second functional, once it is predicted to gain under 4 meV more in the first or 8 meV in the second, and that gain is counted. One that runs out of steps may have up to 50 meV left. The size correction (after Kumagai and Oba) uses a static permittivity of 8.6 to 10.1 by axis. Of two sites it is on the one that is lowest at a charge of +1, by 0.03 eV in PBEsol. Its other charges were started only there, and on another site its levels may differ.", "Aligned by the mean electrostatic potential, HSE06's valence-band top lies 0.35 eV below r²SCAN's, and its conduction-band bottom 0.11 eV above r²SCAN's, whose gap is 2.21 eV with the supercell's settings. Unless it is said below, a deep level stays put while those edges move, so its depth changes by that edge's shift.", "The level (+1/−1) takes more than one electron at once, but there the charge 0 lies 0.04 eV higher, so near that a negative U isn't shown.", "At a charge of +1, it has 4 P at 2.27 Å, where Ga had 4 P at 2.35 Å. At a charge of −1, it has 3 P at 2.28 Å, where Ga had 4 P at 2.35 Å (of which 1 P is now 3.30 Å away), and lies 1.2 Å off the site.", "These energies put the crystal 37 meV per atom above its competing phases of other formulas, so it is taken as level with them, which narrows the chemical potentials' range or fixes them.", "At a charge of −1 the defect can capture a hole from the valence-band top, which frees 2.46 eV. The atoms then move, by 6.9 amu^½ Å in mass-weighted distance, and give 1.18 eV to phonons, so the emission peaks at 1.28 eV. Of that relaxation, 0.07 eV is the correction for the cell's size, mostly for the ions' polarisation beyond it. The motion and its forces are only those within the cell. By the forces that set off that motion, the phonons' mean energy is 21 meV, and so the Huang–Rhys factor is 56. That makes the band 0.37 eV wide at half its height in the cold, and 0.60 eV at 300 K. The two states' parabolas cross 0.35 eV up, which is the classical barrier to capture without light. Any error in HSE06's gap passes into these energies. This capture is at the level (0/−1), 2.46 eV above the valence-band top and 0.21 eV below the conduction-band bottom. That isn't among the levels above, since the state at a charge of 0 misses being stable by 0.04 eV where it comes nearest. In that state, with one unpaired electron and 30% of the atoms' spin on one Si and one P, it has 4 P at 2.28 to 2.32 Å, where Ga had 4 P at 2.35 Å. Stiff modes rule the phonons' mean energy, so the Huang–Rhys factor is a lower bound. In our tests in GaN, this method's emission peaks were 0.15 to 0.9 eV too low.", "These further numbers aren't settled. At a charge of 0 the search for a trapped electron found one that is bound by 0.30 eV, but only 24% of it lies on its leading atom. The distortion that traps the electron costs 0.71 eV, so that its light would peak at 1.66 eV.", "With the Fermi level less than 1.04 eV above the valence-band top its energy is below zero, so it would form until it had pushed the Fermi level back.", "Only the nearest neighbours are listed, so longer bonds may be left out. HSE06 often makes so wide a gap too narrow, by a few tenths of an eV or, in the widest, by over 2 eV, so levels may lie further from one edge or both than is given, and one just inside the true gap may be missed. The edges' error also passes into the formation energies of charged states, and of those with a shallow or localised carrier."], "on_the_method": {"known_error": "Twenty donors' levels were 0.15 eV from measured ones on average, but the seven deeper than 0.1 eV were 0.4 off and the worst 1.4; formation energies were 0.5 eV off for Schottky and Frenkel pairs, nearly all in halides, and a like calculation of neutral oxygen vacancies was 0.8 eV off."}}, "run_times": {"this_property": ["Our DFT code, r²SCAN single point (11 atoms, 40 k-points): 10 s on 4 vCPUs (Intel Xeon).", "Our DFT code, HSE06 single point with band energies (11 atoms, 36 k-points, bands at 4 k-points): 73 s on 16 vCPUs (Intel Xeon).", "Our DFT code, r²SCAN single point with band energies (11 atoms, 96 k-points, bands at 4 k-points): 18 s on 4 vCPUs (Intel Xeon).", "Our DFT code, r²SCAN DFPT Γ-point phonons, permittivity and Born charges with their ground state (11 atoms, 64 k-points, further k-points of its own for the field's response): 59 s on 16 vCPUs (Intel Xeon).", "pydefect, finite-size charge corrections, 16 runs: 2 to 6 s each on 4 vCPUs (AMD EPYC), summing to 45 s.", "Its runs, timed or not, include those on the perfect crystal, and any on an element, but not those behind its hull of competing phases."]}}